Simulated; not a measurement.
{"series": "Capture at the (-1/-2) level of defects on a site of Si in orthorhombic Si₂N₂O", "what_changes": "the atom that is put in", "about": "These values are gathered from the members' own records, and the series may have further members that aren't given here. A pair of members is compared in the methods that have both. The methods disagree on it if two put it in opposite orders, each by more than any stated margin, and it's otherwise too close to tell if one is within that margin. Signs are counted likewise. A percentage is null where the mean size is within the margin. Agreement between methods doesn't show that they're right.", "quantities": [{"quantity": "the level above the valence band, in eV", "methods_and_checks": ["DFT, in supercells of 120 to 224 sites, with the screened hybrid HSE06, r²SCAN with 1/ε∞ of exact exchange (DD-r²SCAN), the middle-range hybrid HISS and plain r²SCAN. Each has its own band edges and its own curves, along the line between the two charges' minima. A small v is a vacancy. HSE06's levels passed their lab check, missing 55 measured ones, mostly in Si, Ge and GaN, by 0.13 eV on average (10% of the gap), while HISS's and r²SCAN's failed it. HSE06's differences within a host missed by 0.14 eV, nearly their own mean size, its only three in oxides were about 0.4 eV too shallow, and no gate oxide or silicon nitride was checked."], "members": [{"member": "P_Si", "note": "-2 is never the stable charge. Its own record has further notes. In P_Si(-1), P has left its site. In P_Si(-2), P has left its site.", "HSE06": 6.34, "DD-r²SCAN": 7.16, "HISS": 6.93, "r²SCAN": 5.56}, {"member": "Ti_Si", "note": "-2 is never the stable charge. It's outside the gap in r²SCAN.", "HSE06": 6.48, "DD-r²SCAN": 7.28, "HISS": 6.95, "r²SCAN": 5.85}, {"member": "V_Si", "note": "It's outside the gap in r²SCAN.", "HSE06": 6.24, "DD-r²SCAN": 6.97, "HISS": 6.66, "r²SCAN": 5.65}, {"member": "Cr_Si", "HSE06": 5.07, "DD-r²SCAN": 5.86, "HISS": 5.45, "r²SCAN": 4.64}, {"member": "Mn_Si", "HSE06": 3.79, "DD-r²SCAN": 4.37, "HISS": 4.11, "r²SCAN": 3.45}, {"member": "Fe_Si", "HSE06": 4.65, "DD-r²SCAN": 5.64, "HISS": 4.93, "r²SCAN": 4.27}, {"member": "Co_Si", "HSE06": 3.52, "DD-r²SCAN": 4.24, "HISS": 3.76, "r²SCAN": 3.19}, {"member": "Ni_Si", "HSE06": 3.37, "DD-r²SCAN": 3.96, "HISS": 3.59, "r²SCAN": 3.06}, {"member": "Cu_Si", "HSE06": 2.59, "DD-r²SCAN": 3.26, "HISS": 2.82, "r²SCAN": 2.41}, {"member": "Zn_Si", "note": "Its own record has further notes.", "HSE06": 1.91, "DD-r²SCAN": 2.83, "HISS": 2.42, "r²SCAN": 1.45}, {"member": "Ge_Si", "note": "-1 is never the stable charge. Its own record has further notes. In Ge_Si(-2), Ge has left its site.", "HSE06": 4.97, "DD-r²SCAN": 5.92, "HISS": 5.56, "r²SCAN": 4.27}, {"member": "Sn_Si", "note": "-1 is never the stable charge. Its own record has further notes.", "HSE06": 4.41, "DD-r²SCAN": 5.46, "HISS": 5.09, "r²SCAN": 3.81}, {"member": "Sb_Si", "note": "-2 is never the stable charge. Its own record has further notes. The search for starts, in HSE06 or r²SCAN, met a state well under its own lowest Sb_Si(-2), at this charge or another, in which the host had rearranged further or another defect had formed. That state wasn't taken as a start.", "HSE06": 5.81, "DD-r²SCAN": 6.8, "HISS": 6.54, "r²SCAN": 5.1}, {"member": "Bi_Si", "note": "-2 is never the stable charge. Its own record has further notes. In Bi_Si(-2), Bi has left its site.", "HSE06": 6.05, "DD-r²SCAN": 6.93, "HISS": 6.66, "r²SCAN": 5.35}], "agreement": {"margin": 0.03, "all methods": {"on_each_member's_sign": {"agree": 14, "disagree": 0}, "on_each_pair's_order": {"agree": 85, "disagree": 3, "too_close_to_tell": 3}}, "DD-r²SCAN against HSE06": {"on_each_member's_sign": {"agree": 14, "disagree": 0}, "on_each_pair's_order": {"agree": 90, "disagree": 1}, "mean_difference": 0.82, "mean_absolute_difference_as_percent_of_the_mean_size": 17.6, "mean_absolute_difference_in_changes_between_members_as_percent_of_their_mean_size": 10.4}, "HISS against HSE06": {"on_each_member's_sign": {"agree": 14, "disagree": 0}, "on_each_pair's_order": {"agree": 87, "disagree": 2, "too_close_to_tell": 2}, "mean_difference": 0.448, "mean_absolute_difference_as_percent_of_the_mean_size": 9.6, "mean_absolute_difference_in_changes_between_members_as_percent_of_their_mean_size": 12.0}, "r²SCAN against HSE06": {"on_each_member's_sign": {"agree": 14, "disagree": 0}, "on_each_pair's_order": {"agree": 89, "disagree": 1, "too_close_to_tell": 1}, "mean_difference": -0.51, "mean_absolute_difference_as_percent_of_the_mean_size": 11.0, "mean_absolute_difference_in_changes_between_members_as_percent_of_their_mean_size": 12.7}}}, {"quantity": "the mean of the two charges' relaxation energies, in eV", "methods_and_checks": ["DFT, in supercells of 120 to 224 sites, with the screened hybrid HSE06, r²SCAN with 1/ε∞ of exact exchange (DD-r²SCAN), the middle-range hybrid HISS and plain r²SCAN. Each has its own band edges and its own curves, along the line between the two charges' minima. A small v is a vacancy. These missed their lab check: 20 in HSE06, mostly in GaN, were too large by 0.17 eV on average (53% of their mean), as an offset and not a factor, though changes within a host were good to 28%."], "members": [{"member": "P_Si", "note": "-2 is never the stable charge. Its own record has further notes. In P_Si(-1), P has left its site. In P_Si(-2), P has left its site. HSE06's, DD-r²SCAN's, HISS's and r²SCAN's rest on an extended curve.", "HSE06": 2.22, "HISS": 2.62}, {"member": "Ti_Si", "note": "-2 is never the stable charge. r²SCAN's rests on an extended curve.", "HSE06": 0.86, "DD-r²SCAN": 0.96, "HISS": 0.96, "r²SCAN": 0.79}, {"member": "V_Si", "HISS": 1.17, "r²SCAN": 0.98}, {"member": "Cr_Si", "HSE06": 0.98, "HISS": 1.06, "r²SCAN": 0.93}, {"member": "Mn_Si", "HSE06": 1.06, "DD-r²SCAN": 1.12, "HISS": 1.14}, {"member": "Fe_Si", "HSE06": 0.77, "DD-r²SCAN": 0.83, "HISS": 0.83, "r²SCAN": 0.72}, {"member": "Co_Si", "HSE06": 0.76, "DD-r²SCAN": 0.83, "HISS": 0.83, "r²SCAN": 0.68}, {"member": "Ni_Si", "HSE06": 0.87, "DD-r²SCAN": 0.96, "HISS": 0.94, "r²SCAN": 0.79}, {"member": "Cu_Si", "HSE06": 0.7, "DD-r²SCAN": 0.77, "HISS": 0.75, "r²SCAN": 0.64}, {"member": "Zn_Si", "note": "Its own record has further notes.", "HSE06": 0.88, "DD-r²SCAN": 1.08, "HISS": 1.1}, {"member": "Ge_Si", "note": "-1 is never the stable charge. Its own record has further notes. In Ge_Si(-2), Ge has left its site.", "HSE06": 2.14, "DD-r²SCAN": 2.26, "HISS": 2.29}, {"member": "Sn_Si", "note": "-1 is never the stable charge. Its own record has further notes.", "HSE06": 2.0, "DD-r²SCAN": 2.13, "HISS": 2.18, "r²SCAN": 1.88}, {"member": "Sb_Si", "note": "-2 is never the stable charge. Its own record has further notes.", "DD-r²SCAN": 1.69, "HISS": 1.7, "r²SCAN": 1.56}, {"member": "Bi_Si", "note": "-2 is never the stable charge. Its own record has further notes. In Bi_Si(-2), Bi has left its site.", "HSE06": 1.28, "DD-r²SCAN": 1.35, "HISS": 1.36}]}, {"quantity": "the classical barrier to capturing an electron, in eV, where the level is in the gap and the curves give one under 2.5", "methods_and_checks": ["DFT, in supercells of 120 to 224 sites, with the screened hybrid HSE06, r²SCAN with 1/ε∞ of exact exchange (DD-r²SCAN), the middle-range hybrid HISS and plain r²SCAN. Each has its own band edges and its own curves, along the line between the two charges' minima. A small v is a vacancy. These missed their lab check: half of 16 in HSE06 were 0.12 to 2.3 eV where the measured activation energy is under 0.09, so a high one doesn't show that the real capture is slow."], "members": [{"member": "P_Si", "note": "-2 is never the stable charge. Its own record has further notes. In P_Si(-1), P has left its site. In P_Si(-2), P has left its site."}, {"member": "Ti_Si", "note": "-2 is never the stable charge.", "DD-r²SCAN": 0.01, "HISS": 0.06}, {"member": "V_Si", "DD-r²SCAN": 0.0, "HISS": 0.03}, {"member": "Cr_Si", "r²SCAN": 0.0}, {"member": "Mn_Si"}, {"member": "Fe_Si"}, {"member": "Co_Si"}, {"member": "Ni_Si", "note": "HSE06's, HISS's and r²SCAN's rest on an extended curve."}, {"member": "Cu_Si", "note": "HSE06's is over 2.5."}, {"member": "Zn_Si", "note": "Its own record has further notes. HSE06's is over 2.5."}, {"member": "Ge_Si", "note": "-1 is never the stable charge. Its own record has further notes. In Ge_Si(-2), Ge has left its site.", "DD-r²SCAN": 0.01}, {"member": "Sn_Si", "note": "-1 is never the stable charge. Its own record has further notes.", "HSE06": 0.03, "HISS": 0.04, "r²SCAN": 0.0}, {"member": "Sb_Si", "note": "-2 is never the stable charge. Its own record has further notes.", "DD-r²SCAN": 0.04}, {"member": "Bi_Si", "note": "-2 is never the stable charge. Its own record has further notes. In Bi_Si(-2), Bi has left its site.", "DD-r²SCAN": 0.01, "HISS": 0.07}]}, {"quantity": "the classical barrier to capturing a hole, in eV, where the level is in the gap and the curves give one under 2.5", "methods_and_checks": ["DFT, in supercells of 120 to 224 sites, with the screened hybrid HSE06, r²SCAN with 1/ε∞ of exact exchange (DD-r²SCAN), the middle-range hybrid HISS and plain r²SCAN. Each has its own band edges and its own curves, along the line between the two charges' minima. A small v is a vacancy. These missed their lab check: half of 16 in HSE06 were 0.12 to 2.3 eV where the measured activation energy is under 0.09, so a high one doesn't show that the real capture is slow."], "members": [{"member": "P_Si", "note": "-2 is never the stable charge. Its own record has further notes. In P_Si(-1), P has left its site. In P_Si(-2), P has left its site. HSE06's is not found, as the level stops moving."}, {"member": "Ti_Si", "note": "-2 is never the stable charge. HSE06's is over 2.5."}, {"member": "V_Si", "note": "HSE06's is over 2.5."}, {"member": "Cr_Si", "note": "HSE06's is over 2.5."}, {"member": "Mn_Si", "note": "HSE06's, DD-r²SCAN's, HISS's and r²SCAN's rest on an extended curve."}, {"member": "Fe_Si", "note": "HSE06's is over 2.5."}, {"member": "Co_Si", "note": "HSE06's is over 2.5."}, {"member": "Ni_Si", "note": "r²SCAN's rests on an extended curve."}, {"member": "Cu_Si", "note": "HSE06's and r²SCAN's rest on an extended curve."}, {"member": "Zn_Si", "note": "Its own record has further notes. HSE06's, DD-r²SCAN's, HISS's and r²SCAN's rest on an extended curve."}, {"member": "Ge_Si", "note": "-1 is never the stable charge. Its own record has further notes. In Ge_Si(-2), Ge has left its site. HSE06's is not found, as too few points count."}, {"member": "Sn_Si", "note": "-1 is never the stable charge. Its own record has further notes. HSE06's is not found, as too few points count."}, {"member": "Sb_Si", "note": "-2 is never the stable charge. Its own record has further notes. HSE06's is over 2.5."}, {"member": "Bi_Si", "note": "-2 is never the stable charge. Its own record has further notes. In Bi_Si(-2), Bi has left its site. HSE06's is over 2.5."}]}]}